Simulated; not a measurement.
{"formula": "AgCoS2", "space_group": "R-3m", "property": "orbital make-up of the electronic states", "method": {"name": "r²SCAN, with Löwdin's projections of the states", "program": "our DFT code", "known_error": "In our tests on 61 crystals, our DFT code and VASP agreed within 0.05 eV on a centre and 1 point on a share nine times in ten, but another choice of orbitals often changes a share by 10 to 60% of itself, and typically moves a centre by 0.1 eV, or by 0.3 for an early metal's d and 0.7 for a metal's p."}, "notes": ["Our DFT code projects the states on free atoms' orbitals, made orthogonal by Löwdin's method, and our own script averages over energy, so counts and shares are approximate.", "A shell's centre is the mean energy of the middle 80% of its filled states, over all its element's atoms, and its marks are the means around their 10% and 90% points. Its count includes its share of the bonds, so a formally empty shell has one too.", "Energies are from the valence-band top, and states are counted down to −12 eV, or −17 for S 3p. A shell may have gaps between its marks, so its centre is a mean and needn't be a level. Weight in a distant band can pull a mark far out, and the centre too.", "The shares of the highest filled and the lowest empty state are means over any states that are degenerate with them. Those within 0.3 eV can differ, since a flatter band nearby can outweigh that state.", "The rest of the states lies in shells that aren't named, such as most elements' outer s, or in no orbital, as between the atoms. Most metals' empty p shells aren't projected on, so their neighbours' counts and shares take in part of that weight.", "The remaining notes are on the crystal's structure and ground state.", "r²SCAN puts Cu's and Ag's filled d levels too high, so such a compound's gap is typically 0.6 to 1.1 eV too narrow, and can close."], "structure": {"cell": {"a": 3.349, "c": 21.201}, "sites": [["Ag", "3a", 0, 0, 0], ["Co", "3b", 0, 0, 0.5], ["S", "6c", 0, 0, 0.1125]], "relaxed_in": "r²SCAN", "starting_structure": "a calculated one from the Open Quantum Materials Database"}, "values": {"filled_shells": {"Ag 4d": {"electrons_per_atom": 9.8, "centre_eV": -4.14, "lower_mark_eV": -5.3, "upper_mark_eV": -3.0}, "Co 3d": {"electrons_per_atom": 7.6, "centre_eV": -1.81, "lower_mark_eV": -4.3, "upper_mark_eV": -0.6}, "S 3p": {"electrons_per_atom": 4.6, "centre_eV": -3.83, "lower_mark_eV": -6.4, "upper_mark_eV": -1.0}}, "shares_within_0.3_eV_of_the_valence_band_top_percent": {"S 3p": 69, "Co 3d": 26, "Ag 4d": 2, "the rest": 2}, "shares_within_0.3_eV_of_the_conduction_band_bottom_percent": {"Co 3d": 53, "S 3p": 15, "Ag 4d": 2, "the rest": 29}, "shares_of_the_highest_filled_state_percent": {"S 3p": 90, "Ag 4d": 5, "Co 3d": 3, "the rest": 2}, "shares_of_the_lowest_empty_state_percent": {"Co 3d": 58, "S 3p": 10, "Ag 4d": 3, "the rest": 28}}, "ground_state": {"method": "r²SCAN", "program": "our DFT code", "energy_above_hull_meV_per_atom": 0, "magnetic_order": "none"}, "run_times": {"this_property": ["Our DFT code, r²SCAN single point with density of states (4 atoms, 10×10×10 k-mesh, 19×19×19 k-mesh for the density of states): 11 s on 16 vCPUs (AMD EPYC)."]}}